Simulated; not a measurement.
{"formula": "V3Ga", "space_group": "Pm-3n", "property": "relaxed structure and ground state", "method": {"name": "vdW-DF-cx", "program": "VASP 6.6.1", "in_general": "The crystal is relaxed with density functional theory in VASP, a plane-wave PAW code, using vdW-DF-cx, a nonlocal van der Waals functional, with spin. DFT starts from a learned potential's guess (PET-MAD or PET-OMat) where that lies near the starting structure, and from the starting structure too where the guess goes far. A few collinear magnetic orders are tried wherever a moment survives, and the relaxation keeps the starting symmetry unless such an order lowers it. All this is at 0 K, for perfectly ordered crystals, without zero-point energy, spin–orbit coupling or a Hubbard U. VASP gives the energies, forces and stresses, and our own optimiser moves the atoms and the cell, with the stress corrected for the finite cutoff."}, "values": {"volume_Å3_per_atom": 13.22, "density_g_per_cm3": 6.99, "formation_energy_eV_per_atom": -0.195, "band_gap_eV": 0.0, "magnetic_order": "none"}, "structure": {"cell": {"a": 4.729}, "sites": [["V", "6c", 0.25, 0, 0.5], ["Ga", "2a", 0, 0, 0]], "relaxed_in": "vdW-DF-cx", "starting_structure": "a calculated one from the Materials Project", "before_relaxation": {"space_group": "Pm-3n", "cell": {"a": 4.764}, "sites": [["V", "6c", 0.25, 0, 0.5], ["Ga", "2a", 0, 0, 0]]}}, "notes_on_the_results": {"notes": ["Relaxed V₃Ga: space group Pm-3n, 8 atoms in the primitive cell, 13.22 Å³ per atom, 6.99 g/cm³", "Neighbours: V has 10 V (2 at 2.36 and 8 at 2.90 Å) and 4 Ga at 2.64 Å. Ga has 12 V at 2.64 Å [icosahedron].", "Formation energy: −0.195 eV per atom, from bcc V (space group Im-3m) and α-Ga (space group Cmce).", "Magnetism: no moments. No lower state came from starting with parallel or opposed spins. The first, coarse run had moments, which died in the relaxation.", "Band gap (vdW-DF-cx): none, so it is a metal. The density of states at the Fermi level, averaged over about 0.1 eV, is 2.12 per eV per atom."]}, "run_times": {"this_calculation": ["VASP, vdW-DF-cx single point, 8 runs (8 atoms): from 36 s (256 k-points, light settings) to 2.3 min (256 k-points, spin-polarised, light settings) on 16 vCPUs, summing to 11 min.", "VASP, vdW-DF-cx single point, 3 runs (16 atoms, 128 k-points, spin-polarised, light settings): 3.3 to 5.4 min each on 32 vCPUs, summing to 12 min.", "The learned potential PET-OMat, finite-difference Hessian to precondition DFT's relaxation, 2 runs (8 atoms): 7 to 11 s each on 4 vCPUs.", "VASP, vdW-DF-cx relaxation, 2 runs (8 atoms, 256 k-points, spin-polarised, 3 steps): 5.1 to 8.2 min each on 16 vCPUs (AMD EPYC).", "VASP, vdW-DF-cx single point with band energies (8 atoms, 500 k-points, bands at 72 k-points): 81 s on 16 vCPUs (Intel Xeon).", "Together these used 13 vCPU-hours."]}}